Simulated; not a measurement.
{"formula": "GdVO4", "space_group": "I4_1/amd", "property": "the elastic constants, and the bulk, shear and Young's moduli", "method": {"name": "small strains, starting from the crystal as relaxed in LDA", "program": "our DFT code", "run_in": "LDA", "as_run": ["Our DFT code strained the relaxed crystal, in LDA."], "in_general": "The cell is strained slightly along each independent direction, its atoms are relaxed, and the elastic constants are read from the stresses, in the ground state's own method and magnetic order. The moduli are Hill's means for a dense polycrystal at 0 K. They say how a perfect crystal gives at first, and nothing of when it yields or breaks. Our DFT code, VASP or ABINIT gives the forces and stresses, and our own scripts fit the constants to them. Outside our DFT code they also relax the atoms, and they correct VASP's stress for its cutoff."}, "notes": ["Our DFT code strained the relaxed crystal, in LDA."], "caution": "Some of these results are doubtful; see the notes after them.", "values": {"bulk_modulus_in_GPa": 145, "shear_modulus_in_GPa": 49, "Young's_modulus_in_GPa": 132}, "structure": {"origin_choice": 2, "cell": {"a": 7.11, "c": 6.236}, "sites": [["Gd", "4a", 0, 0.75, 0.125], ["V", "4b", 0, 0.25, 0.375], ["O", "16h", 0, 0.0664, 0.2013]], "relaxed_in": "LDA", "starting_structure": "a measured one from the Crystallography Open Database"}, "notes_on_the_results": {"notes": ["Elastic constants in GPa (atoms relaxed under strains of about 1%, x along a and y in the plane of a and b): C₁₁ = 262, C₁₂ = 53.7, C₁₃ = 91.0, C₃₃ = 332, C₄₄ = 43.9, C₆₆ = 13.8.", "A polycrystal, by Hill's mean: bulk modulus 145 GPa, shear modulus 49.0 GPa, Young's modulus 132 GPa, Poisson's ratio 0.35. The crystal is so anisotropic that the mean is only a rough guide, since Reuss's and Voigt's bounds put the shear modulus between 36.3 and 61.7 GPa."]}, "run_times": {"this_calculation": ["Our DFT code, LDA relaxation in a fixed cell for the elastic constants, 4 runs (12 atoms, 5×5×5 k-mesh, spin-polarised): from 12 s (4 steps) to 25 s (5 steps) on 16 vCPUs, summing to 71 s.", "Our DFT code, LDA relaxation in a fixed cell for the elastic constants (12 atoms, 5×5×5 k-mesh, spin-polarised, 2 steps): 11 s on 4 vCPUs (AMD EPYC).", "Together these used 20 vCPU-minutes."]}}